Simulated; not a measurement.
{"formula": "CeO2", "space_group": "Fm-3m", "property": "the electronic and static permittivities, Born charges and optical vibrations at Γ", "method": {"name": "the dielectric response, starting from the crystal as relaxed in HSEsol", "program": "our DFT code", "run_in": "HSEsol", "as_run": ["Our DFT code calculated the response to a field and the vibrations at Γ by perturbation theory in HSEsol, for the relaxed crystal."], "by_quantity": ["birefringence: HSEsol, of the electrons alone, at long wavelengths; in size", "refractive index: HSEsol, of the electrons alone, at long wavelengths"], "in_general": "Perturbation theory gives the electronic permittivity and, except in most magnets, the Born charges. Where it can't take the ground state's functional, another stands in. Harmonic vibrations give the ions' part. Against measurements, r²SCAN's electronic permittivity was typically 5% off (HSE06's 2%), at worst 31% high or 66% low, and the top frequency 3%. Across 120 crystals, r²SCAN's static permittivity was typically 4% off below 20, and 21% above. Our DFT code gives the electrons' response and force constants. A repeat uses VASP. Our own scripts take slopes where runs give only forces or Berry phases, impose symmetry and sum rules, find the modes, and apply Gonze and Lee's formulas."}, "notes": ["Our DFT code calculated the response to a field and the vibrations at Γ by perturbation theory in HSEsol, for the relaxed crystal."], "structure": {"cell": {"a": 5.357}, "sites": [["Ce", "4a", 0, 0, 0], ["O", "8c", 0.25, 0.25, 0.25]], "relaxed_in": "HSEsol", "starting_structure": "a measured one from the Crystallography Open Database"}, "values": {"electronic_permittivity": 5.71, "static_permittivity": 25.7, "refractive_index": 2.389, "birefringence": 0, "lowest_optical_vibration_at_Γ_in_cm⁻¹": 282, "highest_vibration_at_Γ_without_the_longitudinal_shift_in_cm⁻¹": 462, "highest_vibration_at_Γ_with_the_longitudinal_shift_in_cm⁻¹": 599}, "notes_on_the_results": {"notes": ["Electronic permittivity ε∞, with the ions held: 5.71. Well below the gap and above the vibrations, the mean gives a refractive index of 2.389.", "Born charges in e, as means over directions: Ce +5.69, O −2.85.", "Static permittivity, with the ions free and the cell held: 25.7. The ions' part comes from the vibration at 282 cm⁻¹, whose kinetic energy is 81% O and 19% Ce.", "Optical vibrations at Γ, without the longitudinal shift, in cm⁻¹: 282* (×3), 462 (×3). Those marked * are infrared-active. The lowest one's kinetic energy is 81% O and 19% Ce, and the highest one's 100% O. With the field that a long polar wave brings, the highest frequency in any direction is 599 cm⁻¹, and that vibration's kinetic energy is 81% O and 19% Ce."]}, "run_times": {"this_calculation": ["Our DFT code, HSEsol DFPT Γ-point phonons with their ground state (3 atoms, 7×7×7 k-mesh): 71 s on 16 vCPUs (Intel Xeon).", "Our DFT code, HSEsol single point (3 atoms, 5×5×5 k-mesh): 10 s on 16 vCPUs (Intel Xeon).", "Our DFT code, HSEsol DFPT permittivity and Born charges with their ground state (3 atoms, 5×5×5 k-mesh, 6×6×6 k-mesh for the field's response in a reduced basis, 4×4×4 k-mesh for the exact exchange in that response): 37 s on 16 vCPUs (Intel Xeon).", "Together these used 31 vCPU-minutes."]}}